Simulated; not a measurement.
{"formula": "AgIO3", "space_group": "Pbca", "property": "relaxed structure and ground state", "method": {"name": "rVV10", "program": "VASP 6.6.1", "in_general": "The crystal is relaxed with density functional theory in VASP, a plane-wave PAW code, using rVV10, a nonlocal van der Waals functional, with spin. DFT starts from a learned potential's guess (PET-MAD or PET-OMat) where that lies near the starting structure, and from the starting structure too where the guess goes far. A few collinear magnetic orders are tried wherever a moment survives, and the relaxation keeps the starting symmetry unless such an order lowers it. All this is at 0 K, for perfectly ordered crystals, without zero-point energy, spin–orbit coupling or a Hubbard U. VASP gives the energies, forces and stresses, and our own optimiser moves the atoms and the cell, with the stress corrected for the finite cutoff."}, "values": {"volume_Å3_per_atom": 15.81, "density_g_per_cm3": 5.94, "formation_energy_eV_per_atom": -0.405, "band_gap_eV": 2.08, "least_direct_gap_eV": 2.1, "magnetic_order": "none"}, "structure": {"cell": {"a": 5.52, "b": 7.512, "c": 15.252}, "sites": [["Ag", "8c", 0.2337, 0.1452, 0.2094], ["I", "8c", 0.2186, 0.6034, 0.9201], ["O", "8c", 0.0127, 0.6992, 0.4173], ["O", "8c", 0.0213, 0.5717, 0.0879], ["O", "8c", 0.1801, 0.1054, 0.8034]], "relaxed_in": "rVV10", "starting_structure": "a calculated one from the Materials Project", "before_relaxation": {"space_group": "Pca2_1", "cell": {"a": 15.531, "b": 7.364, "c": 5.798}, "sites": [["Ag", "4a", 0.2039, 0.096, 0], ["Ag", "4a", 0.2084, 0.6339, 0.0308], ["I", "4a", 0.0837, 0.8596, 0.5249], ["I", "4a", 0.0894, 0.3648, 0.4359], ["O", "4a", 0.0824, 0.1827, 0.216], ["O", "4a", 0.0825, 0.5629, 0.2411], ["O", "4a", 0.0895, 0.0592, 0.7165], ["O", "4a", 0.0985, 0.6749, 0.7354], ["O", "4a", 0.1958, 0.867, 0.4099], ["O", "4a", 0.2065, 0.3626, 0.4809]]}}, "notes_on_the_results": {"notes": ["Relaxed AgIO₃: space group Pbca, 40 atoms in the primitive cell, 15.81 Å³ per atom, 5.94 g/cm³", "The crystal began in space group Pca2_1 with 40 atoms in the primitive cell, and ended within 0.03 Å of this higher symmetry.", "Neighbours: Ag has 5 O (4 at 2.36 to 2.41 and 1 at 2.97 Å) and 2 Ag at 3.02 Å [1 more O at 3.10 Å]. I has 3 O at 1.87 Å [IO₃ trigonal pyramid]. O1 has 1 I at 1.87 Å and 1 Ag at 2.40 Å (I–O–Ag 120°). O2 has 1 I at 1.87 Å and 1 Ag at 2.36 Å (I–O–Ag 128°). O3 has 1 I at 1.87 Å and 3 Ag (1 at 2.38, 1 at 2.41 and 1 at 2.97 Å).", "The strongest bonds, judged by their lengths, form layers, and the shortest contact between those is I–O at 2.79 Å.", "DFT ends in this structure both from the starting structure and from a learned potential's guess.", "Formation energy: −0.405 eV per atom, from fcc Ag (space group Fm-3m), solid I₂ (space group Cmce) and O₂ molecules.", "Magnetism: no moments survive from a start with parallel spins.", "Band gap (rVV10): 2.08 eV, indirect, from a point near k = (0, 0.25, 0) to Γ. At their nearest, the two edges' k-points lie 0.21 Å⁻¹ apart. The least direct gap is 2.10 eV, at Γ. Here k is in the reciprocal axes of the conventional cell."]}, "run_times": {"this_calculation": ["The learned potential PET-MAD, first guess at the structure, which DFT may not use (40 atoms): 17 s on 4 vCPUs (AMD EPYC).", "VASP, rVV10 single point, 2 runs (40 atoms, 8 k-points, spin-polarised, light settings): 3.1 to 3.2 min each on 32 vCPUs.", "The learned potential PET-OMat, finite-difference Hessian to precondition DFT's relaxation, 4 runs (40 atoms): 12 to 17 s each on 4 vCPUs (AMD EPYC), summing to 56 s.", "VASP, rVV10 relaxation, 4 runs (40 atoms): from 9.6 min (8 k-points, 3 steps) to 28 min (8 k-points, 10 steps) on 32 vCPUs (AMD EPYC), summing to 75 min.", "VASP, rVV10 single point with band energies (40 atoms, 18 k-points, bands at 47 k-points): 11 min on 32 vCPUs (AMD EPYC).", "Together these used 49 vCPU-hours."]}}